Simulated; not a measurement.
{"material": "amorphous Ca₀.₈B₀.₂O₁.₁ on GaN", "family": "amorphous insulators on GaN and silicon carbide", "design": {"channel": "GaN", "host": "Ca", "guest": "B", "share": 0.2, "nitrogen": 0}, "what": "one cell of amorphous Ca₀.₈B₀.₂O₁.₁", "formula": "Ca48B12O66", "method": "Quenched from the melt with the learned potential PET-MAD, which also gave the vibrations, and relaxed with its cell in r²SCAN (our DFT code). The gap with vibrations is from one snapshot, so its difference from the gap at rest is noisy. A gap is at Γ. It passes over one filled level for every 20 anions, and up to as many empty ones that are spread over fewer than ten atoms. The optical permittivity is from r²SCAN in VASP.", "check_against_measurements": {"summary": "Barriers for holes were compared with 18 photoemission values from three groups, mostly of simple oxides on GaN. A change of insulator within one group's values was 0.63 eV off, against 1.03 eV for predicting no change, but among the metal oxides alone it was hardly better than predicting no change. Barriers for electrons failed the same check (1.6 eV off, no better than no change), and oxynitrides, the interface's own dipole and the other properties are unchecked.", "properties": {"barrier for holes": {"bar": "missed, with an error in a change of 0.63 eV, where 0.5 was allowed and predicting no change gives 1.03", "least_change_taken_as_resolved": "0.65 eV"}}, "failed": {"barrier for electrons": "an error in a change of 1.63 eV, against a bar of 0.50 and 1.60 for predicting no change"}}, "known_limit": "Against 12 measured cases on GaN and SiC, ten of this method's conduction edges were within about 0.8 eV, as often high as low. MgO's was about 3 eV too low, and that of an oxide of Al and Ti 1.5 eV too high. So a change in the barrier for electrons between insulators was no better than predicting none.", "caveats": ["By our own rule, a cell is partly crystallised if its cations' strongest Bragg peak is over half a perfect crystal's. Glassy ones have 0.15 to 0.4 of it, and some lie between.", "The hybrid's gaps of these glasses can miss those of real films by about 2 eV either way. Silica's is 9.9 eV against a measured 8.9 (Afanas'ev and Stesmans, 2000), and MgO's barriers on GaN are 2.3 eV for holes and 0.1 for electrons, against a measured 1.2 and 2.8 (Supardan and colleagues, 2019)."], "quench_ps": 14.1, "partly_crystallised": false, "density_g_cm3": 2.684, "optical_permittivity_zz": 2.913, "gap_ev": {"r2scan": 3.488, "hse06": 4.424, "dielectric_dependent_pbe0": 5.953, "dielectric_dependent_pbe0_with_vibrations": 5.695}, "cations": {"B": {"anions_around": 3.0, "median_bond_angstrom": 1.38}, "Ca": {"anions_around": 5.417, "median_bond_angstrom": 2.347}}, "largest_force_left_ev_angstrom": 0.053, "structure_from_learned_potential": {"lattice_angstrom": [[12.522, 0.0, 0.0], [0.0, 12.522, 0.0], [0.0, 0.0, 12.522]], "sites_fractional": [["Ca", 0.6093, 0.2161, 0.7306], ["Ca", 0.3167, 0.486, 0.2972], ["Ca", 0.6547, 0.4465, 0.9158], ["O", 0.6321, 0.0575, 0.6268], ["O", 0.1364, 0.6968, 0.2835], ["O", 0.0738, 0.4638, 0.8804], ["B", 0.6898, 0.5547, 0.3214], ["O", 0.1803, 0.1722, 0.267], ["O", 0.1363, 0.2024, 0.6618], ["O", 0.9016, 0.9959, 0.9312], ["Ca", 0.84, 0.4349, 0.2041], ["Ca", 0.9902, 0.9155, 0.0914], ["O", 0.5147, 0.5912, 0.1196], ["O", 0.3793, 0.9255, 0.9066], ["Ca", 0.0676, 0.8133, 0.5723], ["Ca", 0.8402, 0.6932, 0.1235], ["Ca", 0.241, 0.3063, 0.5555], ["O", 0.2033, 0.5834, 0.0905], ["Ca", 0.8693, 0.911, 0.3315], ["O", 0.7315, 0.4557, 0.6026], ["Ca", 0.4998, 0.0822, 0.4908], ["Ca", 0.2297, 0.0605, 0.6978], ["O", 0.6636, 0.063, 0.0858], ["Ca", 0.0152, 0.1067, 0.8446], ["O", 0.8997, 0.9477, 0.5089], ["O", 0.8102, 0.3671, 0.883], ["O", 0.9341, 0.7732, 0.9964], ["O", 0.5431, 0.3531, 0.8255], ["Ca", 0.2399, 0.7777, 0.1433], ["O", 0.7434, 0.8525, 0.1919], ["O", 0.389, 0.2258, 0.4579], ["Ca", 0.622, 0.9871, 0.2432], ["O", 0.1153, 0.7175, 0.8273], ["Ca", 0.5229, 0.9548, 0.7251], ["O", 0.8699, 0.2657, 0.1299], ["Ca", 0.0509, 0.1854, 0.1306], ["O", 0.1628, 0.9385, 0.1063], ["O", 0.6168, 0.3548, 0.0631], ["O", 0.3845, 0.8424, 0.5126], ["O", 0.3116, 0.8864, 0.2855], ["O", 0.4972, 0.8399, 0.0305], ["B", 0.4252, 0.3304, 0.4541], ["Ca", 0.8456, 0.1556, 0.2753], ["O", 0.4882, 0.77, 0.7328], ["Ca", 0.4983, 0.7263, 0.4506], ["Ca", 0.1494, 0.998, 0.2805], ["Ca", 0.2338, 0.0457, 0.9727], ["Ca", 0.3611, 0.5837, 0.9971], ["O", 0.2288, 0.8926, 0.6118], ["B", 0.0578, 0.7722, 0.303], ["B", 0.709, 0.3468, 0.6001], ["Ca", 0.4498, 0.3219, 0.9855], ["O", 0.3643, 0.6241, 0.3956], ["O", 0.7371, 0.5912, 0.2312], ["Ca", 0.0688, 0.5253, 0.4756], ["Ca", 0.605, 0.7328, 0.2052], ["O", 0.4402, 0.031, 0.3134], ["O", 0.2456, 0.4273, 0.679], ["B", 0.4148, 0.9219, 0.3013], ["O", 0.5011, 0.8503, 0.3018], ["O", 0.3702, 0.3717, 0.1523], ["Ca", 0.2496, 0.76, 0.4159], ["B", 0.3326, 0.9113, 0.5767], ["O", 0.7893, 0.2777, 0.629], ["O", 0.6533, 0.9224, 0.8663], ["O", 0.4119, 0.3975, 0.5399], ["B", 0.4018, 0.8423, 0.9762], ["B", 0.834, 0.2675, 0.8376], ["O", 0.6139, 0.3079, 0.5653], ["Ca", 0.8852, 0.4341, 0.7194], ["Ca", 0.9682, 0.3759, 0.9947], ["O", 0.9339, 0.2614, 0.7938], ["O", 0.7606, 0.1868, 0.8468], ["O", 0.6199, 0.6184, 0.3767], ["Ca", 0.3506, 0.2119, 0.272], ["Ca", 0.7821, 0.0152, 0.7874], ["O", 0.6675, 0.6746, 0.0329], ["Ca", 0.7745, 0.1062, 0.5231], ["O", 0.3984, 0.1475, 0.9783], ["Ca", 0.3111, 0.5568, 0.5543], ["B", 0.9132, 0.9615, 0.6153], ["O", 0.9039, 0.0637, 0.6596], ["Ca", 0.0623, 0.5441, 0.205], ["Ca", 0.0008, 0.8522, 0.8481], ["Ca", 0.049, 0.6263, 0.9702], ["O", 0.1438, 0.9741, 0.833], ["Ca", 0.2614, 0.813, 0.805], ["O", 0.9153, 0.2332, 0.4209], ["B", 0.4429, 0.6772, 0.695], ["B", 0.4007, 0.1452, 0.8657], ["O", 0.3476, 0.6394, 0.7393], ["Ca", 0.7289, 0.2178, 0.0319], ["O", 0.9335, 0.8775, 0.6835], ["Ca", 0.8501, 0.3972, 0.4573], ["O", 0.9604, 0.4716, 0.3385], ["O", 0.0792, 0.3663, 0.1579], ["O", 0.1984, 0.4169, 0.4118], ["O", 0.4624, 0.3709, 0.3586], ["Ca", 0.4133, 0.4458, 0.7497], ["Ca", 0.9732, 0.2302, 0.6039], ["O", 0.929, 0.5358, 0.0831], ["Ca", 0.5747, 0.4792, 0.5003], ["O", 0.967, 0.0337, 0.2271], ["O", 0.9821, 0.417, 0.5819], ["O", 0.3123, 0.175, 0.8116], ["O", 0.4863, 0.6162, 0.6124], ["Ca", 0.7601, 0.9228, 0.023], ["O", 0.5366, 0.5869, 0.9303], ["O", 0.728, 0.0533, 0.3615], ["O", 0.6997, 0.4465, 0.3464], ["B", 0.5748, 0.616, 0.0308], ["O", 0.3839, 0.004, 0.6109], ["O", 0.1123, 0.205, 0.9652], ["Ca", 0.591, 0.7598, 0.8826], ["Ca", 0.2145, 0.3968, 0.0508], ["Ca", 0.0723, 0.3126, 0.3316], ["O", 0.3283, 0.761, 0.9829], ["O", 0.3227, 0.4299, 0.9074], ["Ca", 0.5308, 0.0172, 0.9763], ["Ca", 0.179, 0.312, 0.8114], ["Ca", 0.5456, 0.4269, 0.2046], ["Ca", 0.1728, 0.5635, 0.7625], ["O", 0.0764, 0.8466, 0.3836], ["O", 0.9685, 0.7771, 0.2403], ["O", 0.4934, 0.1092, 0.819], ["O", 0.1552, 0.6601, 0.5503]]}, "structure_after_r2scan": {"lattice_angstrom": [[12.553, 0.047, -0.289], [0.047, 12.37, -0.151], [-0.289, -0.151, 12.4]], "sites_fractional": [["Ca", 0.5825, 0.2291, 0.7372], ["Ca", 0.3222, 0.4809, 0.3055], ["Ca", 0.6709, 0.4628, 0.9268], ["O", 0.6139, 0.0521, 0.6353], ["O", 0.1355, 0.6732, 0.3052], ["O", 0.0382, 0.467, 0.8413], ["B", 0.6939, 0.5573, 0.3313], ["O", 0.2018, 0.1801, 0.2226], ["O", 0.131, 0.2058, 0.6603], ["O", 0.9308, 0.0188, 0.9639], ["Ca", 0.8274, 0.4361, 0.1876], ["Ca", 0.9951, 0.8851, 0.1082], ["O", 0.489, 0.5856, 0.1253], ["O", 0.3831, 0.9252, 0.9083], ["Ca", 0.0693, 0.8005, 0.618], ["Ca", 0.8242, 0.6884, 0.1153], ["Ca", 0.2396, 0.3121, 0.5604], ["O", 0.1601, 0.6457, 0.0601], ["Ca", 0.8917, 0.9068, 0.3413], ["O", 0.7267, 0.4496, 0.6349], ["Ca", 0.476, 0.0563, 0.5014], ["Ca", 0.2203, 0.0598, 0.6993], ["O", 0.6734, 0.0775, 0.0983], ["Ca", 0.0138, 0.1101, 0.8325], ["O", 0.9439, 0.901, 0.5201], ["O", 0.8105, 0.3523, 0.8888], ["O", 0.9058, 0.779, 0.9851], ["O", 0.5463, 0.3652, 0.8433], ["Ca", 0.2445, 0.7866, 0.1386], ["O", 0.7413, 0.8489, 0.1789], ["O", 0.3918, 0.221, 0.4714], ["Ca", 0.6388, 0.9857, 0.2491], ["O", 0.0904, 0.7237, 0.7902], ["Ca", 0.5077, 0.9605, 0.7517], ["O", 0.8895, 0.2616, 0.1271], ["Ca", 0.0183, 0.1345, 0.0914], ["O", 0.1592, 0.9412, 0.0966], ["O", 0.6445, 0.3724, 0.0823], ["O", 0.3946, 0.869, 0.5077], ["O", 0.3216, 0.8928, 0.2823], ["O", 0.4999, 0.8413, 0.0404], ["B", 0.4322, 0.326, 0.4751], ["Ca", 0.862, 0.1573, 0.2795], ["O", 0.4997, 0.7773, 0.7413], ["Ca", 0.4994, 0.7299, 0.452], ["Ca", 0.1642, 0.0094, 0.2682], ["Ca", 0.2324, 0.0392, 0.9676], ["Ca", 0.3156, 0.5702, 0.0087], ["O", 0.2343, 0.8823, 0.609], ["B", 0.0648, 0.7592, 0.2963], ["B", 0.7242, 0.345, 0.5963], ["Ca", 0.469, 0.3317, 0.0012], ["O", 0.3618, 0.6285, 0.4033], ["O", 0.7335, 0.5966, 0.2401], ["Ca", 0.0795, 0.5453, 0.4396], ["Ca", 0.5983, 0.7309, 0.198], ["O", 0.4536, 0.035, 0.3106], ["O", 0.2458, 0.4362, 0.6901], ["B", 0.4256, 0.9247, 0.2987], ["O", 0.511, 0.8519, 0.305], ["O", 0.3936, 0.3568, 0.171], ["Ca", 0.2463, 0.7696, 0.4274], ["B", 0.334, 0.916, 0.5837], ["O", 0.8183, 0.2925, 0.5757], ["O", 0.6528, 0.9288, 0.8791], ["O", 0.4205, 0.3918, 0.5645], ["B", 0.405, 0.8413, 0.9796], ["B", 0.8232, 0.2577, 0.8281], ["O", 0.6308, 0.2911, 0.5708], ["Ca", 0.8992, 0.4258, 0.72], ["Ca", 0.9859, 0.3746, 0.9914], ["O", 0.9144, 0.2464, 0.7727], ["O", 0.7459, 0.1792, 0.8308], ["O", 0.6176, 0.6142, 0.3852], ["Ca", 0.3748, 0.2095, 0.2808], ["Ca", 0.7568, 0.0086, 0.7571], ["O", 0.6452, 0.6394, 0.0297], ["Ca", 0.7301, 0.1305, 0.5232], ["O", 0.3888, 0.1567, 0.0011], ["Ca", 0.319, 0.5583, 0.5639], ["B", 0.9057, 0.9505, 0.6093], ["O", 0.871, 0.0569, 0.614], ["Ca", 0.0545, 0.5605, 0.1774], ["Ca", 0.9936, 0.8653, 0.859], ["Ca", 0.0218, 0.6277, 0.9381], ["O", 0.138, 0.969, 0.823], ["Ca", 0.2573, 0.7971, 0.8071], ["O", 0.9608, 0.2461, 0.4022], ["B", 0.4521, 0.6862, 0.6966], ["B", 0.3926, 0.1504, 0.8876], ["O", 0.3561, 0.6504, 0.7338], ["Ca", 0.7383, 0.2254, 0.0259], ["O", 0.9041, 0.8969, 0.7063], ["Ca", 0.8774, 0.4089, 0.4481], ["O", 0.9661, 0.4711, 0.3099], ["O", 0.1169, 0.4, 0.1331], ["O", 0.2056, 0.4149, 0.4123], ["O", 0.472, 0.3689, 0.383], ["Ca", 0.4061, 0.4658, 0.7856], ["Ca", 0.9738, 0.2037, 0.5762], ["O", 0.9098, 0.5323, 0.06], ["Ca", 0.5793, 0.481, 0.5197], ["O", 0.9701, 0.0243, 0.2266], ["O", 0.9891, 0.4791, 0.5802], ["O", 0.3017, 0.1635, 0.8269], ["O", 0.4955, 0.6273, 0.6123], ["Ca", 0.7758, 0.9415, 0.0237], ["O", 0.4945, 0.5744, 0.9312], ["O", 0.7579, 0.0462, 0.3678], ["O", 0.7132, 0.4491, 0.3564], ["B", 0.5409, 0.5983, 0.0307], ["O", 0.3741, 0.0096, 0.6341], ["O", 0.1072, 0.2084, 0.957], ["Ca", 0.5931, 0.7596, 0.8976], ["Ca", 0.2396, 0.2958, 0.0731], ["Ca", 0.0839, 0.3211, 0.2928], ["O", 0.3322, 0.7601, 0.9827], ["O", 0.3131, 0.4048, 0.9316], ["Ca", 0.5327, 0.0232, 0.9971], ["Ca", 0.1815, 0.3244, 0.8168], ["Ca", 0.5546, 0.4296, 0.2256], ["Ca", 0.1135, 0.556, 0.7013], ["O", 0.0929, 0.8562, 0.345], ["O", 0.9702, 0.7508, 0.2352], ["O", 0.4902, 0.1244, 0.8469], ["O", 0.1614, 0.6618, 0.5535]]}, "run_times": ["r²SCAN and HSE06 on the channel's crystal in our DFT code (4 atoms): 11 s on 16 vCPUs (Intel Xeon).", "melt, quench and vibrations of the glass with PET-MAD, 6 runs (126 atoms): 1,220 to 2,320 s each on 4 vCPUs (AMD EPYC, Intel Xeon).", "r²SCAN relaxation of the glass in our DFT code, 6 runs (126 atoms): 156 to 1,029 s each on 16 vCPUs (AMD EPYC, Intel Xeon).", "levels of the glass in our DFT code, once with HSE06 and twice with dielectric-dependent PBE0, 6 runs (126 atoms): 625 to 845 s each on 16 vCPUs (Intel Xeon).", "melt and quench of the insulator on the channel with PET-MAD, 10 runs (303 atoms): 606 to 1,333 s each on 16 vCPUs (AMD EPYC, Intel Xeon).", "r²SCAN relaxation of the stack in our DFT code, 10 runs (393 atoms): 496 to 2,220 s each on 16 vCPUs (Intel Xeon)."]}